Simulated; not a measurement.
{"formula": "LiAg2PdCl6", "space_group": "P1", "property": "magnetic ground state among collinear orders", "method": {"name": "r²SCAN", "program": "dft", "known_error": "On insulators without a U in our tests, it told rightly whether a magnet has a net moment or is an antiferromagnet in 124 of 135, missed measured ordered moments by 0.4 μB on average, and gave an order to 9 of 22 that really have none. Its competing phases and elements may have used any of our builds. Put on one zero, their energies agreed within 0.13 meV per atom in nine of ten, but about one magnetic run in fifty ended in another state."}, "notes": ["The moments are spins alone, and a site's is that within a sphere whose radius is about 0.4 of its atom's shortest bond.", "A label such as Cl1 counts that element's sites, in the structure's order."], "caution": "Some of these results are doubtful; see the notes after them.", "structure": {"cell": {"a": 6.414, "b": 6.569, "c": 6.706, "alpha": 62.38, "beta": 66.74, "gamma": 75.24}, "sites": [["Li", "1a", 0, 0, 0], ["Ag", "1a", 0.3793, 0.01, 0.2561], ["Ag", "1a", 0.7108, 0.6744, 0.8062], ["Pd", "1a", 0.6606, 0.3403, 0.4734], ["Cl", "1a", 0.4044, 0.0288, 0.8577], ["Cl", "1a", 0.4188, 0.6274, 0.5898], ["Cl", "1a", 0.4363, 0.3751, 0.2548], ["Cl", "1a", 0.8826, 0.3219, 0.691], ["Cl", "1a", 0.9028, 0.0337, 0.3786], ["Cl", "1a", 0.9121, 0.637, 0.0929]], "relaxed_in": "r²SCAN", "starting_structure": "a calculated one from the Alexandria database"}, "values": {"magnetic_order": "antiferromagnetic", "kind_of_order_is_decided_in_this_method": true, "net_moment_μB_per_formula_unit": 0.0, "site_moments_μB": {"Pd": [0.55, -0.55], "Cl1": [0.11, -0.11], "Cl6": [0.14, -0.14]}, "list_of_orders": [{"order": "the ground state's order (spins opposed in none of the Pd–Pd pairs at 6.41 Å, none at 6.57 Å and all at 6.71 Å)", "energy_meV_per_magnetic_atom": -5.3}, {"order": "spins opposed in all of the Pd–Pd pairs at 6.41 Å, none at 6.57 Å and none at 6.71 Å", "energy_meV_per_magnetic_atom": -4.6}, {"order": "spins opposed in all of the Pd–Pd pairs at 6.41 Å, all at 6.57 Å and none at 6.71 Å", "energy_meV_per_magnetic_atom": -3.7}, {"order": "spins opposed in none of the Pd–Pd pairs at 6.41 Å, all at 6.57 Å and all at 6.71 Å", "energy_meV_per_magnetic_atom": -3.6}, {"order": "parallel spins", "energy_meV_per_magnetic_atom": 0}]}, "ground_state": {"method": "r²SCAN", "program": "dft", "energy_above_hull_meV_per_atom": 43}, "notes_on_the_results": {"notes": ["By their coarse meshes of k-points, the list's energies can be several meV off.", "Spins are parallel out to 6.57 Å, and opposed in all of the Pd–Pd pairs at 6.71 Å and in all at 6.88 Å. The spins form alternating (001) layers, 5.6 Å apart. With its spins parallel, the net moment is 1.00 μB per formula unit, which counts the spin outside the spheres too.", "This is the lowest state found from nine collinear starts. The list's distances and energies, per Pd, are from rougher runs with fewer k-points, on the structure relaxed from parallel spins. With the full k-points, and relaxed only where that promised a gain, this state lies 5.3 meV per Pd below parallel spins. Relaxing this order promised next to no gain, so its structure is the one to which the parallel start relaxed. The list leaves out further states, from −2.0 up.", "Without a U, the gap in r²SCAN of a compound with moments on an open d shell can be several times too narrow."]}}